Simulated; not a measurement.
{"formula": "Y4HfIn5", "space_group": "P4/mmm", "property": "altermagnetism and spin splitting", "method": {"name": "r²SCAN", "program": "dft", "known_error": "Its classing of a given order agreed with a second analysis for all 137 antiferromagnets in our tests, so it is as sure as the calculated order and structure."}, "notes": ["The values leave out spin–orbit coupling.", "The remaining notes are on the crystal's structure and ground state.", "r²SCAN can give a metal moments that are too large, or that the real one lacks, and can choose the wrong order."], "caution": "The crystal's structure or ground state is in some doubt; see the notes after the results.", "values": {"is_altermagnet": false, "largest_spin_moment_within_a_sphere_μB": 0.4}, "structure": {"cell": {"a": 3.769, "c": 17.936}, "sites": [["Y", "2g", 0, 0, 0.188], ["Y", "2g", 0, 0, 0.3958], ["Hf", "1a", 0, 0, 0], ["In", "1d", 0.5, 0.5, 0.5], ["In", "2h", 0.5, 0.5, 0.0857], ["In", "2h", 0.5, 0.5, 0.2925]], "relaxed_in": "r²SCAN", "starting_structure": "a calculated one from the Alexandria database"}, "ground_state": {"method": "r²SCAN", "program": "dft", "energy_above_hull_meV_per_atom": 77, "magnetic_order": "antiferromagnetic", "kind_of_order_is_decided_in_this_method": false}, "notes_on_the_results": {"notes": ["In the calculated order, spins are parallel out to 16.85 Å, and opposed in all of the Hf–Hf pairs at 17.94 Å and in all at 18.33 Å. The real crystal's pattern can be another.", "It isn't an altermagnet, since a translation takes one spin's atoms to the other's, which makes the two spins' bands the same at every k-point. None of the orders that were searched is one.", "The remaining notes are on the crystal's structure and ground state.", "Started from a learned potential's guess instead, DFT relaxes the crystal into another form, with space group P4/mmm and 25.13 Å³ per atom, which is 24 meV per atom lower, and which the energy above the hull doesn't count.", "The magnetic order is undecided, since the lowest states are too close to rank with confidence."]}}